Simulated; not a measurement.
{"formula": "Au2AlSn", "space_group": "P2_1/m", "property": "Bader charges", "method": {"name": "r²SCAN, with Bader's analysis of the density", "program": "our DFT code", "known_error": "In our tests on over 100 crystals, our DFT code's and VASP's mean charges of an element differed by 0.01 e in the median, and by about 0.3 e at most, in perchlorates, where our DFT code's match a calculation with all the electrons."}, "notes": ["Sites are numbered by element in the order of the structure's list, and are given only where an element's atoms differ by 0.05 e or more.", "A Bader charge is not an oxidation state: in a salt it's usually smaller, and in an alloy it also counts how the atoms share the space.", "Our own script averages the atoms' charges, and gives any maximum of the density on a bond between two like atoms of a non-metal or metalloid to those atoms.", "Electrons between the atoms, as in an electride, count as an atom's unless the density has a maximum there.", "The values leave out spin–orbit coupling."], "values": {"mean_charges_e": {"Au": -1.27, "Al": 1.87, "Sn": 0.66}, "charges_of_unlike_sites_e": {"Au1": -1.14, "Au2": -1.39}, "mean_basin_volumes_Å3": {"Au": 24.7, "Al": 7.5, "Sn": 20.7}}, "structure": {"cell": {"a": 5.486, "b": 4.177, "c": 7.142, "beta": 108.63}, "sites": [["Au", "2e", 0.1808, 0.25, 0.2546], ["Au", "2e", 0.2035, 0.25, 0.8336], ["Al", "2e", 0.6961, 0.25, 0.9277], ["Sn", "2e", 0.7182, 0.25, 0.4289]], "relaxed_in": "r²SCAN", "starting_structure": "a calculated one from the Alexandria database"}, "ground_state": {"method": "r²SCAN", "program": "our DFT code", "energy_above_hull_meV_per_atom": 58, "magnetic_order": "none"}, "run_times": {"this_property": ["Our DFT code, r²SCAN single point with Bader charges (8 atoms, 560 k-points): 12 s on 16 vCPUs (AMD EPYC)."]}}